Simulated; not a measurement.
{"formula": "Sc2CF2", "space_group": "R-3m", "property": "one free layer's structure and bands, and the energy to peel it off the crystal", "method": {"name": "r²SCAN+rVV10, with HSE06 for the gap that is marked so", "program": "dft", "known_error": "In our tests its exfoliation energies lay within the wide scatter of measurements for three crystals and 35% under the one measurement for a fourth, the gaps of 11 monolayers were on average a fifth narrower than tunnelling spectra give on a substrate (which itself narrows them), and the ionisation energies of three dichalcogenides were within 0.15 eV of the usual values on a substrate, so that with the narrow gaps their affinities came out 0.4 to 0.6 eV too large, while wide-gap BN's ionisation energy was 1.5 eV too small. Those tests were all without HSE06."}, "notes": ["The layer's values leave out spin–orbit coupling.", "The shortest contact between the crystal's layers is F–F.", "The layer was relaxed with about 14 Å of vacuum between its images, keeping its symmetry, and wasn't tested for distortions or unstable vibrations. Its cell is converged to about 0.3% by its stress, with any steps made between relaxations in fixed cells.", "The space group and the ground state are the bulk crystal's, as are the sizes of the errors in the later notes, though their warnings about the method hold for the layer too.", "The remaining notes are on the crystal's structure and ground state.", "The gap in r²SCAN+rVV10 is typically 20 to 30% too narrow, by our tests."], "caution": "Some of these results are doubtful; see the notes after them.", "values": {"exfoliation_energy_meV_per_Å2": 17.1, "exfoliation_energy_meV_per_atom": 31, "exfoliation_energy_from_a_better_stacking_meV_per_Å2": 26.7, "layer_band_gap_eV": 1.29, "layer_gap_is_direct": false, "layer_least_direct_gap_eV": 1.72, "layer_valence_top_at": "Γ", "layer_conduction_bottom_at": "M", "layer_band_gap_hse06_eV": 1.89, "layer_ionisation_energy_eV": 4.98, "layer_electron_affinity_eV": 3.7, "layer_magnetic_order": "none", "layer_thickness_between_outermost_nuclei_Å": 4.78, "layer_strain_when_freed_percent": 0.0, "layer_spacing_in_the_crystal_Å": 7.05, "shortest_contact_between_layers_Å": 2.95}, "structure": {"free_layer": {"layer_group_in_its_standard_setting": "p-3m1", "cell": {"a": 3.26, "b": 3.26, "gamma": 120.0}, "columns": ["element", "x", "y", "height_Å"], "atoms": [["Sc", 0.6667, 0.3333, -1.263], ["Sc", 0.3333, 0.6667, 1.263], ["C", 0.0, 0.0, 0.0], ["F", 0.3333, 0.6667, -2.389], ["F", 0.6667, 0.3333, 2.389]], "relaxed_in": "r²SCAN+rVV10"}, "bulk_crystal": {"cell": {"a": 3.26, "c": 21.147}, "sites": [["Sc", "6c", 0, 0, 0.3931], ["C", "3a", 0, 0, 0], ["F", "6c", 0, 0, 0.2204]], "relaxed_in": "r²SCAN+rVV10", "starting_structure": "a calculated one from the Alexandria database"}}, "ground_state": {"method": "r²SCAN+rVV10", "program": "dft", "energy_above_hull_meV_per_atom": 21, "magnetic_order": "none"}, "notes_on_the_results": {"notes": ["By an estimate from runs of rigid layers, the crystal would gain 9.6 meV/Å² by sliding its layers to another stacking.", "Where the edges lie is less sure than the gap, since other valleys may come close.", "In HSE06, by the DFT code, at the same positions and without spin–orbit coupling, the layer's gap is 1.89 eV, indirect by 0.50 eV. The crystal's gap in HSE06 is 1.82 eV.", "The remaining notes are on the crystal's structure and ground state.", "The crystal's relaxation began in space group C2/m with 5 atoms in the primitive cell, and ended within 0.03 Å of the higher symmetry of space group R-3m.", "The crystal lies 21 meV per atom above another structure of this formula, one from our own calculations in space group P-3m1."]}, "run_times": {"this_property": ["r²SCAN+rVV10 single point, 8 runs (5 atoms): from 5 s (196 k-points) to 7 s (49 k-points, cell with vacuum) on 4 vCPUs (AMD EPYC), summing to 47 s.", "r²SCAN+rVV10 relaxation in a fixed cell, 2 runs (5 atoms, 49 k-points, cell with vacuum, 3 steps): 7 to 8 s each on 4 vCPUs (AMD EPYC).", "r²SCAN+rVV10 single point with band energies, 2 runs (5 atoms, 49 k-points, cell with vacuum): 8 s (bands at 33 k-points) and 13 s (bands at 72 k-points) on 4 vCPUs (AMD EPYC).", "HSE06 single point with band energies, 2 runs (5 atoms): 11 s (256 k-points, bands at 2 k-points) and 13 s (144 k-points, bands at 1 k-point) on 16 vCPUs (AMD EPYC).", "Together these used 12 vCPU-minutes."]}}